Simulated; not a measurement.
{"formula": "Mn4AlSiC2", "space_group": "P-6m2", "property": "magnetic ground state among collinear orders", "method": {"name": "r²SCAN", "program": "dft", "known_error": "On metals of V to Ni other than oxides and halides in our tests, it told rightly whether a magnet has a net moment or is an antiferromagnet in 82 of 96, made strong magnets' net moments 14% too large on average, and gave moments to 13 of 22 that have no magnetic order. Its competing phases and elements may have used any of our builds. Put on one zero, their energies agreed within 0.13 meV per atom in nine of ten, but about one magnetic run in fifty ended in another state."}, "notes": ["The moments are spins alone, and a site's is that within a sphere whose radius is about 0.4 of its atom's shortest bond.", "A label such as Mn1 counts that element's sites, in the structure's order.", "Plain r²SCAN's moments in the antiferromagnetic metals that we tested were about right where the measured ones are large, but 1 to 2 μB too high where those are about 2 μB or less. Plain r²SCAN also gives moments, small or large, to many metals that have no magnetic order."], "caution": "Some of these results are doubtful; see the notes after them.", "structure": {"cell": {"a": 2.841, "c": 12.417}, "sites": [["Mn", "2g", 0, 0, 0.3466], ["Mn", "2h", "1/3", "2/3", 0.1695], ["Al", "1a", 0, 0, 0], ["Si", "1d", "1/3", "2/3", 0.5], ["C", "2i", "2/3", "1/3", 0.2553]], "relaxed_in": "r²SCAN", "starting_structure": "a calculated one from the Open Quantum Materials Database"}, "values": {"magnetic_order": "antiferromagnetic", "kind_of_order_is_decided_in_this_method": true, "net_moment_μB_per_formula_unit": 0.0, "site_moments_μB": {"Mn1": [2.2, -2.2], "Mn2": [2.18, -2.18], "C": [0.24, -0.24]}, "list_of_orders": [{"order": "the ground state's order (spins opposed in none of the Mn1–Mn2 pairs at 2.74 Å, all of the Mn1–Mn1 pairs at 3.71 Å and all of the Mn2–Mn2 pairs at 4.18 Å)", "energy_meV_per_magnetic_atom": -18.2}, {"order": "spins opposed in none of the Mn1–Mn2 pairs at 2.74 Å, none of the Mn1–Mn1 pairs at 3.71 Å and all of the Mn2–Mn2 pairs at 4.18 Å", "energy_meV_per_magnetic_atom": -9.0}, {"order": "spins opposed in none of the Mn1–Mn2 pairs at 2.74 Å, all of the Mn1–Mn1 pairs at 3.71 Å and none of the Mn2–Mn2 pairs at 4.18 Å", "energy_meV_per_magnetic_atom": -4.5}, {"order": "parallel spins", "energy_meV_per_magnetic_atom": 0}, {"order": "spins opposed in all of the Mn1–Mn2 pairs at 2.74 Å, all of the Mn1–Mn1 pairs at 3.71 Å and all of the Mn2–Mn2 pairs at 4.18 Å", "energy_meV_per_magnetic_atom": 12.2}]}, "ground_state": {"method": "r²SCAN", "program": "dft", "energy_above_hull_meV_per_atom": 78}, "notes_on_the_results": {"notes": ["By their coarse meshes of k-points, the list's energies can be several meV off.", "Spins are parallel out to 2.84 Å, and opposed in all of the Mn1–Mn1 pairs at 3.81 Å and in none of the Mn1–Mn2 pairs at 3.95 Å. The spins form (001) layers 2.2 to 4.2 Å apart, two up and two down.", "This is the lowest state found from 24 collinear starts. The list's distances and energies, per Mn, are from rougher runs with fewer k-points, on the structure relaxed from parallel spins. With the two compared states relaxed and with the full k-points, this state lies 27 meV per Mn below parallel spins. The list leaves out further states, from +1.0 up."]}}